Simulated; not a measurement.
{"property": "core-level binding energies and their shifts (XPS)", "surface": "Si(100)-(2×1), with one OH and one H on each dimer, and every OH on the same side of the row", "species": "AlMe2(OiPr) (isopropoxodimethylaluminium), adsorbed whole. Its Al is bonded to 1 O of the surface. It accepts 1 hydrogen bond.", "structure_from": "r²SCAN+rVV10 in our DFT code relaxed it, after a search with a learned potential. It's the lowest structure found in which the adsorbate stays whole, and its reactions, which may lead lower, weren't searched for. In that functional it lies at -1.72 eV from the clean slab and the free adsorbate.", "series": ["Core levels after adsorption of compounds of Al on Si(100)-(2×1), with one OH and one H on each dimer, and every OH on the same side of the row, changing the ligands", "Core levels after adsorption of AlMe2(OiPr) on the hydroxylated (100) faces of Si and Ge, changing the share of Ge", "Core levels after adsorption of AlMe2(OiPr) on Si(100), changing how the surface is ended"], "slab": "The slab was cut from the bulk crystal, with 7 atomic layers and an H-capped back. The lowest 2 layers and their H are held. The best arrangements from annealing with the learned potential PET-MAD-S were at most 0.01 eV lower in DFT. Here its cell has 56 Si, 37 H, 5 O, Al and 5 C in all, on 1.18 nm², which makes 0.85 of the added species per nm². The clean face is metastable, as a rearranged form of a slab of 84 atoms lies about 0.8 eV lower in r²SCAN+rVV10.", "definition": "A binding energy is the energy that takes one electron out of that atom's core shell, with the other electrons relaxed and the nuclei held, as in the main line of an X-ray photoelectron spectrum (XPS). It counts from the clean face's vacuum level, with the substrate's own lines held where they are on the clean face, as spectra are aligned in practice. A measured spectrum counts from the sample's Fermi level, and so lies several eV lower, so it's the distances between the lines here, the substrate's included, that compare with one. A shift is this line less the other, so that a positive one is a higher binding energy. Its initial-state part is the change in the depth of the shell's Kohn–Sham level without a hole, and its final-state part is the rest, which is negative where the hole is better screened. Satellites, multiplets and vibrations are left out.", "method": "Plane-wave PAW DFT in VASP 6.6.1, in r²SCAN, HSE06 and PBEsol, all on that one structure, with a cutoff of 450 eV, real-space projectors, Gaussian smearing of 0.05 eV, a shifted 2×2 mesh, and the Coulomb kernel cut off across the vacuum. The PAW files are Si_GW, H, O, Al_GW and C. Each energy is the difference of two self-consistent total energies, with and without the hole (ΔSCF). The hole is spherical and has no spin, and the rest of the core is frozen. The runs have no spin. The electron leaves the slab. Our own classical correction turns the thin slab, with a hole in every cell, into a thick solid with one hole. It treats the hole as a charge in a layered dielectric (after Komsa and Pasquarello, Phys. Rev. Lett. 110, 095505, 2013), whose permittivity is the slab's own answer to a field in r²SCAN. With a hole the bands' fillings are held, with few or no empty bands, so VASP's warnings of too few bands and of their order are expected. The energy is minimised until a step gains under 3 meV, or for at most 16 steps (twice, if those still gain over 30), in PBEsol from the ground state's orbitals, and then in each other functional from the last one's. That aims at the state which grows out of the ground state, though where the hole pulls an empty level down, electrons can drift into it. HSE06 took one point of that mesh, plus r²SCAN's change from there to the whole mesh. Charges are Bader's, from critic2, and count the hole's own. They're only a rough guide to a shift, since a hole makes its atom's basin swell, and the border between two atoms of one element moves easily. So a species' gain of Bader electrons overstates what the hole draws from the slab, most of all where its atom is bonded to the surface. A bond here is a distance within about 0.4 Å of the sum of two covalent radii.", "scale": "The calculation gives only differences, so each functional is made to match one measured line of each element, which no shift depends on: Al 2p3/2 at 72.7 eV from the Fermi level in aluminium (as given by Preobrajenski et al., 2021), with HSE06 made to match r²SCAN on AlCl3 gas instead; O 1s at 539.9 eV in H2O gas (as given by Ozaki et al., 2016); C 1s at 290.84 eV in CH4 gas (as given by Wang and Chong, 2025); Si 2p3/2 at 107.1 eV in SiH4 gas (our estimate from the 107.3 eV that Ozaki et al., 2016 give for Si 2p, which we take for the doublet's centre). ", "known_errors": "Our lab check was on bare and ended faces of Si, Ge, diamond and SiC, small organic molecules on Si and Ge, and bare III–V faces. r²SCAN missed 31 measured shifts between two lines of one element in one sample by 0.12 eV on average, or 25% of their mean size (HSE06 by 0.12 eV and PBEsol by 0.14 eV), and by 0.6 at most, and had the right sign in 24 of the 25 of 0.2 eV or more. It missed 6 distances between lines of unlike elements by 0.17 eV on average, or 0.06% (HSE06 by 0.16 eV and PBEsol by 0.24 eV), and by 0.3 at most. In a change of those from one species or surface to another it missed by 0.23 eV, or 25% of the changes' mean size. That met our own marks. It had no case like this one, with such a species on this sort of substrate, so these values' errors may be larger. The scale of Al is set in a metallic crystal, and carries over to other materials less well. On such scales r²SCAN's binding energies of gases were off from measurements by -0.1 to +0.1 eV for Sn, -1.2 to -0.3 eV for Ti, -1.1 to -0.3 eV for Cr, +0.3 to +0.4 eV for Fe and +0.2 to +0.9 eV for Co (at most 0.3%), and no other element was tested. A distance between such a line and another element's has that error too, and shifts between like compounds should be surer. On the molecules by which we chose the PAW files, r²SCAN's shifts differed on average from those of all-electron PySCF, whose whole core relaxes, by 0.15 eV for Al (6%; 6 molecules; 0.09 eV in the final-state part alone), 0.03 eV for O (2%; 8 molecules; 0.05 eV in the final-state part alone), 0.05 eV for C (1%; 10 molecules; 0.03 eV in the final-state part alone) and 0.18 eV for Si (7%; 6 molecules; 0.11 eV in the final-state part alone). In tests on a few insulators and semiconductors, a line moved by 0.03 eV on average and 0.16 at most with the holes twice as far apart, at the same coverage (21 holes, in PBEsol); by 0.03 eV on average and 0.10 at most with a thicker slab (9 holes, in PBEsol); by 0.01 eV on average and 0.08 at most with a finer k-mesh (15 holes, in PBEsol); by 0.03 eV on average and 0.13 at most with a cutoff of 600 eV and exact projectors (9 holes, in r²SCAN). No shift of a surface species from a free molecule was checked against measurements, and such a one also has the error of the face's vacuum level. The lines are for this coverage, and include the field of the species in the other cells. In three PBEsol tests outside metals, a quarter of the coverage moved a line by 0.14 to 0.37 eV, or 14 to 27% of the species' change to the vacuum level. A line also depends on its structure: bonds 0.02 Å shorter moved one molecule's Hf 4f by 0.22 eV.", "substrate": {"about": "Its own lines are of a hole on one atom near the clean slab's middle, which is only 6 Å under its outermost atoms, moved by their initial-state shifts to the mean of that element's atoms there.", "binding_energy_eV": {"Si 2p3/2": {"r²SCAN": 103.57, "HSE06": 103.68, "PBEsol": 103.71}}, "standard_deviation_of_those_atoms'_levels_in_r²SCAN_eV": {"Si": 0.15}, "electronic_permittivity_in_the_slab's_middle_in_r²SCAN": 11.2, "change_of_the_vacuum_level_from_the_clean_face's_in_r²SCAN_eV": 0.33}, "lines": [{"line": "Al 2p3/2", "atom": "Al1", "which_is": "Al in AlMe2(OiPr), bonded to O and 2 C, and to O of the surface", "atoms_like_it_with_itself": 1, "bond_lengths_ang": {"O": [1.76], "C": [1.96, 1.96], "surface O": [1.94]}, "height_over_the_clean_face's_outermost_heavy_atom_ang": 1.4, "binding_energy_eV": {"r²SCAN": 77.39, "HSE06": 77.33, "PBEsol": 77.27}, "shifts": [{"from": "free AlMe2(OiPr)'s Al bonded to O and 2 C", "eV": {"r²SCAN": -2.05, "HSE06": -2.1, "PBEsol": -2.1}, "initial-state_part_in_r²SCAN_eV": -0.65, "final-state_part_in_r²SCAN_eV": -1.4}], "in_r²SCAN": {"bader_charge_without_and_with_the_hole_e": [2.37, 2.58], "species'_gain_of_bader_electrons_with_the_hole": 0.15, "correction_for_the_hole's_images_already_included_eV": 3.11}}, {"line": "O 1s", "atom": "O2", "which_is": "O in AlMe2(OiPr), bonded to C and Al", "atoms_like_it_with_itself": 1, "bond_lengths_ang": {"C": [1.42], "Al": [1.76]}, "hydrogen_bonds": ["accepted from O, 1.63 Å from the H"], "height_over_the_clean_face's_outermost_heavy_atom_ang": 1.4, "binding_energy_eV": {"r²SCAN": 535.36, "HSE06": 535.3, "PBEsol": 535.46}, "shifts": [{"from": "free AlMe2(OiPr)'s O bonded to C and Al", "eV": {"r²SCAN": -1.44, "HSE06": -1.45, "PBEsol": -1.46}, "initial-state_part_in_r²SCAN_eV": -0.06, "final-state_part_in_r²SCAN_eV": -1.38}], "in_r²SCAN": {"bader_charge_without_and_with_the_hole_e": [-1.38, -0.79], "species'_gain_of_bader_electrons_with_the_hole": 0.12, "correction_for_the_hole's_images_already_included_eV": 3.13}}, {"line": "C 1s", "atom": "C3", "which_is": "C in AlMe2(OiPr), bonded to 3 H and Al", "atoms_like_it_with_itself": 2, "bond_lengths_ang": {"H": [1.09, 1.09, 1.1], "Al": [1.96]}, "height_over_the_clean_face's_outermost_heavy_atom_ang": 0.7, "binding_energy_eV": {"r²SCAN": 287.16, "HSE06": 287.19, "PBEsol": 287.23}, "shifts": [{"from": "free AlMe2(OiPr)'s C bonded to 3 H and Al", "eV": {"r²SCAN": -2.42, "HSE06": -2.42, "PBEsol": -2.45}, "initial-state_part_in_r²SCAN_eV": -0.82, "final-state_part_in_r²SCAN_eV": -1.6}], "in_r²SCAN": {"bader_charge_without_and_with_the_hole_e": [-0.67, -1.36], "species'_gain_of_bader_electrons_with_the_hole": 0.09, "range_of_the_like_atoms'_initial-state_shifts_from_this_one_eV": [0.0, 0.12], "correction_for_the_hole's_images_already_included_eV": 2.97}}, {"line": "C 1s", "atom": "C4", "which_is": "C in AlMe2(OiPr), bonded to H, O and 2 C", "atoms_like_it_with_itself": 1, "bond_lengths_ang": {"H": [1.1], "O": [1.42], "C": [1.52, 1.52]}, "height_over_the_clean_face's_outermost_heavy_atom_ang": 1.8, "binding_energy_eV": {"r²SCAN": 290.44, "HSE06": 290.49, "PBEsol": 290.45}, "shifts": [{"from": "free AlMe2(OiPr)'s C bonded to H, O and 2 C", "eV": {"r²SCAN": -1.45, "HSE06": -1.45, "PBEsol": -1.49}, "initial-state_part_in_r²SCAN_eV": -0.14, "final-state_part_in_r²SCAN_eV": -1.31}], "in_r²SCAN": {"bader_charge_without_and_with_the_hole_e": [0.57, -0.54], "species'_gain_of_bader_electrons_with_the_hole": 0.09, "correction_for_the_hole's_images_already_included_eV": 3.2}}, {"line": "C 1s", "atom": "C5", "which_is": "C in AlMe2(OiPr), bonded to 3 H and C", "atoms_like_it_with_itself": 2, "bond_lengths_ang": {"H": [1.09, 1.09, 1.09], "C": [1.52]}, "height_over_the_clean_face's_outermost_heavy_atom_ang": 2.6, "binding_energy_eV": {"r²SCAN": 288.98, "HSE06": 288.99, "PBEsol": 288.98}, "shifts": [{"from": "free AlMe2(OiPr)'s C bonded to 3 H and C", "eV": {"r²SCAN": -1.31, "HSE06": -1.31, "PBEsol": -1.34}, "initial-state_part_in_r²SCAN_eV": -0.18, "final-state_part_in_r²SCAN_eV": -1.13}], "in_r²SCAN": {"bader_charge_without_and_with_the_hole_e": [0.06, -1.06], "species'_gain_of_bader_electrons_with_the_hole": 0.07, "range_of_the_like_atoms'_initial-state_shifts_from_this_one_eV": [0.0, 0.11], "correction_for_the_hole's_images_already_included_eV": 3.34}}, {"line": "O 1s", "atom": "O6", "which_is": "surface O bonded to H and Si, and to Al of the species", "atoms_like_it_with_itself": 1, "bond_lengths_ang": {"H": [0.98], "Si": [1.73], "species Al": [1.94]}, "hydrogen_bonds": ["donated to O, 2.04 Å from the H"], "height_over_the_clean_face's_outermost_heavy_atom_ang": 0.0, "binding_energy_eV": {"r²SCAN": 537.55, "HSE06": 537.51, "PBEsol": 537.44}, "in_r²SCAN": {"bader_charge_without_and_with_the_hole_e": [-1.56, -0.96], "correction_for_the_hole's_images_already_included_eV": 2.78}}], "agreement_of_the_functionals": {"shifts_whose_sign_they_agree_on": 5, "shifts_whose_sign_they_disagree_on": 0, "their_mean_span": "0.03 eV, or 2% of the shifts' mean size"}, "clean_face's_top_atoms'_binding_energies_in_r²SCAN_eV": ["O bonded to H and Si, 0.0 Å deep: 536.60"], "structure": {"about": "In Å, with z along the outward normal. The atoms with lines are numbered, and the rest of the species and the slab's nearest atoms follow.", "cell_ang": [[10.872, 0.0, 0.0], [0.0, 10.872, 0.0], [0.0, 0.0, 25.0]], "atoms": ["Al1 0.00 0.00 0.00", "O2 0.14 -1.75 -0.02", "C3 -1.81 0.37 -0.65", "C4 1.09 -2.71 0.43", "C5 0.38 -3.78 1.23", "O6 1.23 0.47 -1.42", "H -2.52 -0.37 -0.26", "H -1.90 0.32 -1.74", "H -2.18 1.35 -0.35", "C 0.76 1.08 1.45", "H 0.55 2.14 1.28", "H 1.84 0.98 1.57", "H 0.32 0.84 2.42", "C 2.20 -2.05 1.23", "H 1.08 -4.56 1.54", "H -0.41 -4.24 0.64", "H -0.07 -3.35 2.13", "H 1.54 -3.17 -0.46", "H 2.71 -1.28 0.65", "H 1.81 -1.59 2.14", "H 2.95 -2.80 1.52", "H 1.85 1.20 -1.22", "H -1.17 -2.43 -0.73", "Si 1.49 -0.21 -2.99", "H -1.88 -7.65 -1.53", "H 0.80 -5.14 -1.56", "H 3.55 -2.27 -1.53", "O -1.87 -2.84 -1.33", "H -4.73 -10.48 -1.51", "O 3.34 2.57 -1.45", "Si -3.22 -9.17 -4.10", "Si 0.43 -4.70 -2.94", "Si -0.39 -1.17 -4.05", "Si 3.16 -1.95 -2.94", "Si 2.37 1.54 -4.28", "Si -2.29 -7.35 -2.93", "Si -5.03 -10.11 -2.92", "Si -1.32 -3.03 -2.87"]}, "run_times": ["the ground state of a slab in VASP, in PBEsol and then r²SCAN, with its answer to a field (104 atoms): 452 s on 16 vCPUs (Intel Xeon).", "the ground state of a slab in VASP, in PBEsol and then r²SCAN and then HSE06 (104 atoms): 585 s on 16 vCPUs (Intel Xeon).", "a core hole of a slab in VASP, in PBEsol and then r²SCAN, 6 runs (104 atoms): 256 to 397 s each on 16 vCPUs (AMD EPYC, Intel Xeon).", "a core hole of a slab in VASP, in PBEsol and then r²SCAN and then HSE06, 6 runs (104 atoms): 391 to 674 s each on 16 vCPUs (AMD EPYC, Intel Xeon)."]}